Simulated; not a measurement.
{"formula": "Ba4BiO6", "space_group": "R-3c", "property": "vacancy", "of": {"defect": "Bi vacancy", "charge": 0}, "method": {"name": "r²SCAN supercell, relaxed in a fixed cell", "program": "dft", "known_error": "In 25 pure metals the vacancy's energy was 0.3 eV from the measured one on average and up to 1.1 eV off; no alloy or metallic compound was checked, and of magnetic compounds only two oxides, whose O vacancies were 0.3 and 0.9 eV too high."}, "notes": ["The values leave out spin–orbit coupling.", "The remaining notes are on the crystal's structure and ground state.", "Without a U, r²SCAN can turn an insulating oxide or halide with moments into a metal.", "r²SCAN can give a metal moments that are too large, or that the real one lacks, and can choose the wrong order."], "caution": "The crystal's structure or ground state is in some doubt; see the notes after the results.", "values": {"formation_energy_with_its_atom_put_in_its_element_eV": null, "element_as": null, "change_of_net_moment_muB": null}, "structure": {"cell": {"a": 10.596, "c": 12.969}, "sites": [["Ba", "6a", 0, 0, 0.25], ["Ba", "18e", 0.3596, 0, 0.25], ["Bi", "6b", 0, 0, 0], ["O", "36f", 0.0271, 0.1874, 0.3974]], "relaxed_in": "r²SCAN", "starting_structure": "a calculated one from the Alexandria database"}, "ground_state": {"method": "r²SCAN", "program": "dft", "energy_above_hull_meV_per_atom": 36, "magnetic_order": "ferromagnetic", "kind_of_order_is_decided_in_this_method": false}, "notes_on_the_results": {"notes": ["Its energy isn't settled. The crystal itself has a lower form, into which the defect lets it relax. With the atom put back, the supercell of 66 atoms relaxes to 21 meV per atom under the crystal, or 1.38 eV in all. There O has moved furthest, by 0.31 Å, and to within 0.1 Å the space group is P-3. In a supercell of 66 atoms that repeats every 10.6 Å, the calculation gave 1.37 eV for the vacancy, against rhombohedral Bi (space group R-3m). The vacancy is set against the supercell relaxed without it, which lies 1.38 eV under the undistorted crystal. The cell's net moment changed by −4.71 μB. A lone vacancy's energy in this crystal may be very different, so nothing here counts as a value. A learned potential (PET-OMat) finds the crystal itself ready to distort, as DFT does, so DFT started from the undistorted crystal. Other minima weren't looked for, and one may be lower.", "The remaining notes are on the crystal's structure and ground state.", "The magnetic order is undecided, since a rougher run with opposed spins, which are slight within the atomic spheres, ended near or below parallel spins and wasn't followed up.", "The ground state's Fermi level lies about 0.7 eV above a gap of about 0.8 eV, with 2 electrons between them for every 22 atoms, and about 0.6 eV below a gap of about 1.3 eV, with 2 holes between them for every 22 atoms.", "By the formula's charges, its Bi has a partly filled s shell, so in the real crystal those ions may split into two valences, and have no moments. In our tests the lowest forms of BaBiO₃, SrBiO₃ and BiO₂ had two Bi sites and no moments."]}, "run_times": {"this_property": ["The learned potential PET-OMat, relaxations of a supercell with a vacancy (65 atoms, 1 defect position): 52 s on 16 vCPUs (AMD EPYC).", "r²SCAN relaxation in a fixed cell, 4 runs (18 k-points, spin-polarised): from 2.5 min (66 atoms, 14 steps) to 3.7 min (65 atoms, 20 steps) on 16 vCPUs (AMD EPYC), summing to 13 min.", "r²SCAN single point, 3 runs: from 33 s (22 atoms, 432 k-points, spin-polarised) to 2.7 min (65 atoms, 144 k-points, spin-polarised) on 16 vCPUs (AMD EPYC), summing to 4.7 min.", "r²SCAN single point (22 atoms, 54 k-points, spin-polarised): 30 s on 4 vCPUs (AMD EPYC).", "Together these used 4.9 vCPU-hours.", "Its runs, timed or not, include those on the perfect crystal, but not any shared ones behind its element's energy."]}}